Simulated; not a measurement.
{"formula": "SrAsO3", "space_group": "Cm", "property": "refractive index and optical absorption", "method": {"name": "r²SCAN by independent particles, moved to HSE06's gap, without excitons, local fields, phonons or spin–orbit coupling", "program": "dft", "known_error": "In our tests on 54 crystals with direct gaps over 1.2 eV, it missed the refractive index measured below the gap by 3% on average, while Abbe numbers were about a quarter too high, and absorption near the edge was often only half the measured."}, "notes": ["Local fields, which are strong in a molecule or a molecular ion, would lower the index most along its bonds, and can halve the birefringence.", "Coordinates of k are in the reciprocal axes of the conventional cell.", "The remaining notes are on the crystal's structure and ground state.", "The gap in r²SCAN is typically 20 to 30% too narrow, by our tests."], "values": {"refractive_index_at_long_wavelengths": 1.76, "electronic_permittivity": 3.11, "refractive_index_at_589_nm": 1.79, "refractive_index_at_589_nm_by_polarisation": {"at 24° from c": 1.71, "at 55° from a": 1.81, "along b": 1.86}, "birefringence_at_long_wavelengths": 0.137, "birefringence_at_589_nm": 0.145, "abbe_number": 36, "onset_of_direct_absorption_at_1_per_μm_eV": 4.97, "onset_above_band_gap_eV": 0.5, "onset_of_direct_absorption_at_10_per_μm_eV": 5.1, "direct_absorption_at_589_nm_per_μm": 0, "efficiency_of_an_ideal_solar_cell_0.5_μm_thick_by_direct_absorption_percent": 0.0}, "structure": {"cell": {"a": 8.341, "b": 10.577, "c": 4.368, "beta": 121.7}, "sites": [["Sr", "4b", 0, 0.2081, 0], ["As", "2a", 0.2561, 0, 0.6725], ["As", "2a", 0.6808, 0, 0.3189], ["O", "2a", 0.1246, 0, 0.2238], ["O", "2a", 0.494, 0, 0.8123], ["O", "4b", 0.2254, 0.1431, 0.8041], ["O", "4b", 0.2964, 0.3645, 0.3097]], "relaxed_in": "r²SCAN", "starting_structure": "a calculated one from the Alexandria database"}, "ground_state": {"method": "r²SCAN", "program": "dft", "energy_above_hull_meV_per_atom": 123, "magnetic_order": "none"}, "notes_on_the_results": {"notes": ["Every transition is moved up by 0.91 eV, which makes the least direct gap 4.97 eV, as in HSE06. The band gap in HSE06 is 4.47 eV, and without phonons nothing is absorbed between the two.", "The transition across r²SCAN's least direct gap, at the zone-boundary point k = (0.5, 0.5, −0.5), is weak: its Kane energy 2|p|²/m is 0.49 eV, as a mean over polarisations. No transition at that point up to 3.0 eV higher has a mean Kane energy of 1 eV.", "Some polarisation reaches 1 per μm at 4.97 eV, and at 5.12 eV all of them do, a spread of 0.15 eV. The first polarisation lies nearly perpendicular to the ab plane and the last along b, 90° apart.", "Up to 12 eV, the mean ε₂, smoothed by 0.1 eV, has peaks of 1.7 at 5.2 eV, 2.3 at 6.9 eV and 3.7 at 10.7 eV.", "The onsets share the error of HSE06's gap. In our tests on crystals other than halides to which it gave 4 to 6 eV, HSE06 missed 14 measured band gaps by 0.4 eV on average, nearly always too narrow, and 28 edges of absorption by as much, either way."]}, "run_times": {"this_property": ["HSE06 single point with band energies (10 atoms, 45 k-points, bands at 7 k-points): 19 s on 16 vCPUs (Intel Xeon).", "r²SCAN single point with independent-particle optics (10 atoms, 120 k-points, 60-point k-mesh for the optics, 87 bands, k·p interpolation between the k-points): 58 s on 4 vCPUs (Intel Xeon).", "r²SCAN single point with independent-particle optics (10 atoms, 120 k-points, 1 k-point for the optics, 30 empty bands): 41 s on 4 vCPUs (Intel Xeon).", "Together these used 12 vCPU-minutes."]}}